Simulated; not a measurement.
{"formula": "PaGeSe3", "space_group": "Pmc2_1", "property": "magnetic ground state among collinear orders", "method": {"name": "r²SCAN+rVV10", "program": "dft", "known_error": "On compounds of Ce, Yb and the actinides in our tests, it told rightly whether a magnet has a net moment or is an antiferromagnet in 29 of 41, and gave moments to 30 of 43 that have no magnetic order. Its competing phases and elements may have used any of our builds. Put on one zero, their energies agreed within 0.13 meV per atom in nine of ten, but about one magnetic run in fifty ended in another state."}, "notes": ["The moments are spins alone, and a site's is that within a sphere whose radius is about 0.4 of its atom's shortest bond.", "The values with spin–orbit coupling rest on a further run, with no atom moved and the spins started along c. All the others leave it out.", "Few compounds of Pa have been made, so a missing competing phase is likelier than usual.", "A partly filled 5f shell has several states in r²SCAN, and a calculation can end in one that is up to 0.1 eV per atom above the lowest, with another gap and another ranking of the magnetic orders.", "The moments on protactinium are the spins alone, without the orbital moment, which opposes the spin and is usually as large or larger. The real moments on protactinium, and their order, may be quite different, or they may vanish.", "r²SCAN puts the filled 5f levels of protactinium too high and the empty ones too low, so the real gap may be much wider than r²SCAN's.", "The ground state's band edges weren't searched for again with spin–orbit coupling, so its gap with that may be too wide. The ground state's two gaps alone don't show whether spin–orbit coupling has inverted the bands."], "caution": "Some of these results are doubtful; see the notes after them.", "structure": {"cell": {"a": 3.738, "b": 11.161, "c": 6.851}, "sites": [["Pa", "2a", 0, 0.1216, 0], ["Ge", "2b", 0.5, 0.3746, 0.2644], ["Se", "2a", 0, 0.2368, 0.3774], ["Se", "2b", 0.5, 0.0274, 0.7077], ["Se", "2b", 0.5, 0.3098, 0.9149]], "relaxed_in": "r²SCAN+rVV10", "starting_structure": "a calculated one from the Alexandria database"}, "values": {"magnetic_order": "antiferromagnetic", "kind_of_order_is_decided_in_this_method": true, "net_moment_μB_per_formula_unit": 0.0, "site_moments_μB": {"Pa": [0.71, -0.71]}, "with_spin_orbit": {"sizes_of_spin_moments_μB": {"Pa": 0.65}}, "without_it_on_the_same_k_points": {"sizes_of_spin_moments_μB": {"Pa": 0.71}}, "list_of_orders": [{"order": "the ground state's order (spins opposed in none of the Pa–Pa pairs at 3.75 Å, all at 4.37 Å, all at 5.75 Å and none at 9.10 Å)", "energy_meV_per_magnetic_atom": -19.3}, {"order": "spins opposed in none of the Pa–Pa pairs at 3.75 Å, all at 4.37 Å, all at 5.75 Å and all at 9.10 Å", "energy_meV_per_magnetic_atom": -18.5}, {"order": "spins opposed in none of the Pa–Pa pairs at 3.75 Å, half at 4.37 Å, half at 5.75 Å and half at 9.10 Å", "energy_meV_per_magnetic_atom": -9.7}, {"order": "spins opposed in none of the Pa–Pa pairs at 3.75 Å, none at 4.37 Å, none at 5.75 Å and all at 9.10 Å", "energy_meV_per_magnetic_atom": -0.1}, {"order": "parallel spins", "energy_meV_per_magnetic_atom": 0}]}, "ground_state": {"method": "r²SCAN+rVV10", "program": "dft", "energy_above_hull_meV_per_atom": 90}, "notes_on_the_results": {"notes": ["By their coarse meshes of k-points, the list's energies can be several meV off.", "Spins are parallel out to 3.74 Å, and opposed in all of the Pa–Pa pairs at 4.37 Å and in all at 5.75 Å. The spins form (010) layers 2.7 to 8.4 Å apart, two up and two down. The pairs that Se bridges at over 140° are Pa–Se–Pa at 5.75 Å (163°), all opposed.", "This is the lowest state found from 18 collinear starts. The list's distances and energies, per Pa, are from rougher runs with fewer k-points, on the structure relaxed from parallel spins. With the two compared states relaxed and with the full k-points, this state lies 19.1 meV per Pa below parallel spins. The list leaves out further states, from +50 up. In the list, the states at −0.1 and 0 are metals."]}}